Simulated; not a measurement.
{"material": "Y2Rh3Ge", "structure_type": "space group R-3m", "space_group": "R-3m (166)", "method": "Plane-wave PAW DFT, on a perfect, fully ordered crystal. r²SCAN, PBEsol and RPBE each relaxed it at 0 K within its space group, and searched its primitive cell for a lower electronic or magnetic state. Each keeps its own lattice. The main method is r²SCAN, whose lattice and moments any further method takes, with no such search. Spin–orbit coupling is left out unless it's named. The linearised Boltzmann equation was solved with harmonic phonons and their couplings from density-functional perturbation theory. It leaves out thermal expansion, anharmonicity, defects, and scattering by other electrons or by spins. A mean resistivity is that of the mean conductivity. A mean free path is the Fermi surface's ρλ over the resistivity, unless it's weighted by the current.", "lab_check": "This method missed its lab check. At room temperature the main method differed from the measured phonon-limited resistivities of 10 compounds by a factor of 1.6 on average (7 too low). Studies of one compound can differ by 70%. It differed from 16 less certain values, most of which include defects' resistance, by a factor of 1.9 on average (15 too low).", "conventional_cell_by_method": {"r²SCAN": {"a_A": 5.5703, "c_A": 11.826}, "PBEsol": {"a_A": 5.514, "c_A": 11.7944}, "RPBE": {"a_A": 5.6405, "c_A": 12.0252}}, "primitive_cell_in_r²SCAN": {"vectors_A": [[2.7852, 1.608, 3.942], [-2.7852, 1.608, 3.942], [0.0, -3.216, 3.942]], "fractional_sites": [["Y", 0.3707, 0.3707, 0.3707], ["Y", 0.6293, 0.6293, 0.6293], ["Rh", 0.0, 0.0, 0.5], ["Rh", 0.5, 0.0, 0.0], ["Rh", 0.0, 0.5, 0.0], ["Ge", 0.0, 0.0, 0.0]]}, "by_method": {"r²SCAN": {"resistivity_uohm_cm": {"295 K": {"along a": 40.1, "along c": 16.2, "mean": 26.9}, "373 K": {"along a": 51.3, "along c": 20.7, "mean": 34.4}, "673 K": {"along a": 93.1, "along c": 38.1, "mean": 62.9}}, "at_295_K": {"mean_free_path_nm": {"along a": 5.0, "along c": 5.05}, "current_weighted_mean_free_path_nm": {"along a": 5.9, "along c": 5.41}}, "on_the_0_K_Fermi_surface": {"electron_phonon_coupling": 0.461, "transport_coupling": {"along a": 0.438, "along c": 0.476}, "log_mean_phonon_meV": 13.4, "squared_plasma_energy_eV2": {"along a": 12.1, "along c": 33.1}}}, "PBEsol": {"resistivity_uohm_cm": {"295 K": {"along a": 39.5, "along c": 15.3, "mean": 25.9}, "373 K": {"along a": 50.1, "along c": 19.5, "mean": 32.9}, "673 K": {"along a": 89.4, "along c": 35.3, "mean": 59.1}}, "at_295_K": {"mean_free_path_nm": {"along a": 5.01, "along c": 5.0}, "current_weighted_mean_free_path_nm": {"along a": 5.91, "along c": 5.4}}, "on_the_0_K_Fermi_surface": {"electron_phonon_coupling": 0.45, "transport_coupling": {"along a": 0.428, "along c": 0.459}, "log_mean_phonon_meV": 13.9, "squared_plasma_energy_eV2": {"along a": 11.9, "along c": 33.3}}}, "RPBE": {"resistivity_uohm_cm": {"295 K": {"along a": 44.7, "along c": 17.7, "mean": 29.6}, "373 K": {"along a": 56.9, "along c": 22.6, "mean": 37.8}, "673 K": {"along a": 103.0, "along c": 41.6, "mean": 69.0}}, "at_295_K": {"mean_free_path_nm": {"along a": 4.67, "along c": 4.63}, "current_weighted_mean_free_path_nm": {"along a": 5.56, "along c": 5.0}}, "on_the_0_K_Fermi_surface": {"electron_phonon_coupling": 0.458, "transport_coupling": {"along a": 0.433, "along c": 0.469}, "log_mean_phonon_meV": 12.6, "squared_plasma_energy_eV2": {"along a": 10.8, "along c": 29.8}}}, "r²SCAN with spin–orbit coupling": {"resistivity_uohm_cm": {"295 K": {"along a": 41.4, "along c": 16.6, "mean": 27.6}, "373 K": {"along a": 52.9, "along c": 21.2, "mean": 35.3}, "673 K": {"along a": 95.9, "along c": 38.9, "mean": 64.5}}, "at_295_K": {"mean_free_path_nm": {"along a": 4.9, "along c": 4.92}, "current_weighted_mean_free_path_nm": {"along a": 5.78, "along c": 5.26}}, "on_the_0_K_Fermi_surface": {"electron_phonon_coupling": 0.465, "transport_coupling": {"along a": 0.442, "along c": 0.479}, "log_mean_phonon_meV": 13.4, "squared_plasma_energy_eV2": {"along a": 11.9, "along c": 32.4}}}}, "mean_resistivity_at_295_K": {"range_across_methods_as_percent_of_their_mean": 14.0, "over_copper's_in_the_same_functional": {"r²SCAN": 16.2, "PBEsol": 16.0, "RPBE": 15.9, "r²SCAN with spin–orbit coupling": 16.6}}, "convergence_in_r²SCAN_at_295_K": {"meshes": {"electrons": [12, 12, 12], "phonons": [3, 3, 3], "scattering": [12, 12, 12]}, "compared_with": "only a scattering mesh of half the divisions", "largest_change_of_the_resistivity_along_an_axis_percent": -0.5}, "run_times": ["r²SCAN relaxation of the crystal, with a search for lower electronic states, in the DFT code (6 atoms): 70 s on 32 vCPUs (AMD EPYC).", "PBEsol relaxation of the crystal, with a search for lower electronic states, in the DFT code (6 atoms): 96 s on 32 vCPUs (Intel Xeon).", "RPBE relaxation of the crystal, with a search for lower electronic states, in the DFT code (6 atoms): 88 s on 32 vCPUs (Intel Xeon).", "r²SCAN phonons and phonon-limited resistivity, in the DFT code, 2 runs (6 atoms): 460 to 825 s each on 32 vCPUs (AMD EPYC, AMD EPYC 9755).", "PBEsol phonons and phonon-limited resistivity, in the DFT code, 2 runs (6 atoms): 355 to 466 s each on 32 vCPUs (Intel Xeon).", "RPBE phonons and phonon-limited resistivity, in the DFT code, 2 runs (6 atoms): 447 to 737 s each on 32 vCPUs (AMD EPYC 9755, Intel Xeon).", "r²SCAN with spin–orbit coupling phonons and phonon-limited resistivity, in the DFT code, 2 runs (6 atoms): 2,589 to 4,395 s each on 32 vCPUs (AMD EPYC, Intel Xeon)."]}